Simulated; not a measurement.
{"title": "HF replacing CH₃ on (*O)₂Si(CH₃)₂, with NH₃ as the proton's relay, on amorphous SiO₂ with 4.1 Si–CH₃ per nm², at site 2", "sort": "exchange of an end group", "process": "chemical etching, by neutral molecules or atoms in a vacuum, with no ions, light or solvent", "equation": "(*O)₂Si(CH₃)₂ + HF(g) + NH₃(g) → (*O)₂SiF(CH₃) + CH₄(g) + NH₃(g)", "notation": "A star marks an atom that is bound to the rest of the solid, a dot a dangling bond, and (g) one molecule or atom in the gas.", "surface": "amorphous SiO₂ with 4.1 Si–CH₃ per nm². The values are those of this slab's site 2 alone, and a glass's other sites can differ widely, even with the same formula.", "molecules": ["HF, hydrogen fluoride", "NH₃, ammonia"], "series": [{"series": "A molecule breaks one of a surface atom's bonds (the etchant: HF; the surface: amorphous SiO₂ with 4.1 Si–CH₃ per nm²; the site: 2; the bond: to CH₃; the atom's end groups: (CH₃)₂; the atom's bonds to the solid: 2)", "what_changes": "the proton's relay", "here": "NH₃"}], "method": {"slab": "The slab was cut from a glass that the learned potential PET-MAD-S 1.6 quenched from the melt, and that r²SCAN+rVV10 relaxed to zero stress. Its lower part is held, and the cut bonds there are capped with H or OH. That potential chose which silanols to condense, and annealed the top, and r²SCAN+rVV10 then chose among several forms. CH₃ took the place of every silanol's OH, and one Si bears two. For this record DFT relaxed all but the 34 held atoms of the slab's 113 (Si₂₉C₆H₂₄O₅₄), in a periodic cell of 12.05 by 12.04 Å at 91° (1.45 nm²) that is 27.5 Å high. The cell's sides and the held atoms' places were set beforehand, with our DFT code, another plane-wave PAW code.", "dft": "Plane-wave PAW DFT in VASP 6.6.1, with a cutoff of 500 eV, the Γ point alone, Gaussian smearing of 0.01 eV and a dipole correction. Each gas is one molecule in a box, at the same cutoff. The PAW datasets are VASP's C_GW_new, F_GW_new, H_GW, N_GW_new, O_GW_new and Si, whose projectors are applied in real space on slabs. Structures were converged on r²SCAN+rVV10's own forces, to 0.03 eV/Å unless a doubt says otherwise, by our optimiser, in which a learned potential only chooses the next point. Each energy is then a single point from a fresh start, with its total moment held at a whole number. Where a closed shell on a slab had orbitals that polarise easily, or a narrow gap, a start with opposed moments was tried too, and a triplet if that won, if the gap was narrow or, in r²SCAN+rVV10, if one atom had filled and empty levels close together. A molecule with a small gap was tried at other total moments. Other methods began from r²SCAN+rVV10's moments, and on a slab kept an open shell's total. The lowest state is given, and that search can miss a lower one. The values in HSE06-D3(BJ), rev-vdW-DF2 and RPBE are such single points on r²SCAN+rVV10's structures, and not those methods' own minima or saddles. RPBE has no dispersion term, so can put a state that dispersion binds, as it does a large adsorbed molecule, far too high. Short launches in RPBE start each run, seed its spins, and print the charges of r²SCAN+rVV10's orbitals, which they then hold still. Their energies and forces, of which VASP can warn, aren't used. HSE06's exact exchange is on VASP's coarser grid (PRECFOCK = Fast), which by an estimate puts about 1% of such cases off by 0.02 to 0.05 eV, or over 10% of a small value.", "search": "Paths were searched with the potential PET-MAD (PET-MAD-S 1.6, learned from r²SCAN without spin), with D3(BJ) added. From 2 choices of reacting atoms it relaxed 179 poses with the bonds half made, tried to climb from 28 of them to saddles, and drove the bonds from 16 other starts, and found 42 paths, repeats included. 5 of the lowest paths were then tried in DFT. The record gives one that runs downhill from the gas if there is one, and otherwise the lowest, preferring those without side reactions. Each saddle has a negative curvature in DFT, and was followed down on both sides. A lower path, or another reaction altogether, may exist. Any barrier between the gas and the path's start wasn't searched for in DFT. Beside those counts, a second search from 34 new starts, with another learned potential, offered DFT two further paths. The lowest product was also sought by a second search, from new starts. Adsorbed forms were then sought again, by 236 relaxations on PET-MAD, this time also keeping those in which a proton passes to a base. DFT relaxed none of the new forms. DFT also relaxed an adsorbed form that an earlier search had met on this surface, for this step or another. That gave the adsorbed complex.", "clusters": "A value “on a cluster” is the slab's in HSE06-D3(BJ), plus the named method's less HSE06-D3(BJ)'s on C2H12FNO2Si, which is cut from each structure around the reacting atoms, with H on its 2 cut bonds. A gas is its own cluster. Those runs are PySCF's, all-electron and scalar-relativistic (X2C), with density fitting and no counterpoise correction. The functionals are in x2c-TZVPPall with added diffuse functions, and the VV10 and rVV10 terms are evaluated on densities that were converged without them. CCSD(T) is on restricted Hartree–Fock orbitals in x2c-TZVPPall, with a frozen core, and without the empty natural orbitals that MP2 and HSE06 hardly fill. MP2 adds those orbitals and the step to x2c-QZVPPall with diffuse functions, without extrapolating. Whatever the cluster leaves out, such as most of a molecule's binding by dispersion, stays the hybrid's. As a test of the cut, the change from r²SCAN+rVV10 to HSE06-D3(BJ) in the barrier differs by 0.08 eV between cluster and slab, or 5% of that value. In six steps of deposition, ωB97M-V's values on a cluster lay a mean 0.07 eV (6%) from its values on the whole slab in our DFT code, mostly binding more, and 0.19 eV (25%) for one adsorption.", "zero_point_terms": "They are harmonic, from the vibrations of 17 atoms at and around the reacting bonds, with all the others held. DFT's are from central differences of 0.03 Å, which soften the turning of an X–H, so that a free H₂'s or HF's reads up to about 200i cm⁻¹. "}, "known_errors": ["Where 17 saddles from the same search were set against experiments, mostly for small molecules on silicon and metals, r²SCAN+rVV10's energy from the gas was off by 0.38 eV on average (70% of their mean size), and too low in 16. Against seven measured activation energies of eliminations from silanes, halodisilanes and germanes in the gas, r²SCAN+rVV10 with zero-point terms was off by 0.18 eV on average (8%), and missed our mark on the changes between like reactions (0.28 eV off, or about 100% of their mean size). On those molecules ωB97M-V (7%) and CCSD(T) (5%) met our marks. The highest step of one atom's removal didn't predict the measured activation energies of eight whole etches of Si and SiO₂, and missed our mark. Three of those, all by halogens or their atoms, had a stage for which no path to a stable product was found, and the other five were off by 0.8 eV on average (about 80%). These checks, and any counts of repeated searches, are from calculations in our DFT code, another code. The quickest 26 of 28 steps that were searched afresh in both codes had the same sort of outcome, though in one a search found only a part of the path. Their r²SCAN+rVV10 barriers and other energies differed by a mean 0.018 eV (under 2%), and by at most 0.05 eV but for two reaction energies (0.13 and 0.28 eV), whose searches probably found different products. The other 2 weren't compared.", "In a random 44 steps with a whole barrier, a harder search from another seed moved that by a mean 0.04 eV (3%), and lowered no highest saddle by over 0.05 eV, but in two it found only a barrier 0.3 or 0.5 eV (5 or 48%) higher. Of eight with a partial or stray path, it lowered one by 1.05 eV (75% of those barriers' mean). Of 11 with no barrier, it gave a saddle in one. ", "Energies are electronic ones, extrapolated to no smearing, with no zero-point, thermal or entropy terms and no spin–orbit coupling. They hold for this slab and coverage, and the slab's size wasn't varied for this case.", "A lower adsorbed form may still lie nearby. "], "doubts": ["This is one patch of 1.5 nm² of one glass, whose sites differ from each other and from other patches'. It has strained small rings, and hollows about 5 Å deep. Its CH₃ are crowded, so taking one off can also release strain.", "Some of these results are doubtful; see the notes after them."], "reacting_bonds": {"mechanism_searched": "The reacting Si atom gains F, and the C atom from which it parts gains H. The proton goes by way of NH₃, which takes it and gives up one of its own.", "site_and_mechanism": "by a relay", "bonds_to_form": ["Si72–F114", "N116–H115", "C98–H117"], "bonds_to_break": ["F114–H115", "N116–H117", "Si72–C98"]}, "outcome": "Two saddles were found on the path.", "values": [{"quantity": "barrier", "definition": "The energy of saddle 1 less that of the adsorbed complex. It's the path's largest rise from a minimum to a later saddle. The path itself starts 1.19 eV above the latter, and no barrier between those two was calculated.", "eV": {"r²SCAN+rVV10": 1.5, "CCSD(T) on a cluster": 1.74, "HSE06-D3(BJ)": 1.73, "rev-vdW-DF2": 1.5, "RPBE": 1.64, "ωB97M-V on a cluster": 1.66}, "agreement": "The slab's 3 methods with dispersion span 0.23 eV, or 15% of r²SCAN+rVV10's value.", "zero_point_term_to_add_eV": {"r²SCAN+rVV10": -0.03}}, {"quantity": "saddle's energy from the gas", "definition": "The energy of saddle 1 less that of the reactants apart. It's negative where the saddle lies below the gas's level.", "eV": {"r²SCAN+rVV10": 0.27, "CCSD(T) on a cluster": 0.66, "HSE06-D3(BJ)": 0.52, "rev-vdW-DF2": 0.3, "RPBE": 1.14, "ωB97M-V on a cluster": 0.53}, "agreement": "The slab's 3 methods with dispersion agree on the sign, and span 0.25 eV, or 93% of r²SCAN+rVV10's value. RPBE, without dispersion, has the same sign as r²SCAN+rVV10.", "zero_point_term_to_add_eV": {"r²SCAN+rVV10": 0.13}}, {"quantity": "reverse barrier", "definition": "The energy of saddle 1 less that of the path's end. It's the largest such rise on the way back from the path's end.", "eV": {"r²SCAN+rVV10": 2.69, "CCSD(T) on a cluster": 3.01, "HSE06-D3(BJ)": 2.78, "rev-vdW-DF2": 2.6, "RPBE": 3.38, "ωB97M-V on a cluster": 2.86}, "agreement": "The slab's 3 methods with dispersion span 0.18 eV, or 7% of r²SCAN+rVV10's value.", "zero_point_term_to_add_eV": {"r²SCAN+rVV10": 0.06}}, {"quantity": "adsorption energy", "definition": "The energy of the adsorbed complex less that of the reactants apart. It's negative where the gas binds, before it reacts. Only places near the reacting sites were searched.", "eV": {"r²SCAN+rVV10": -1.23, "CCSD(T) on a cluster": -1.09, "HSE06-D3(BJ)": -1.21, "rev-vdW-DF2": -1.2, "RPBE": -0.49, "ωB97M-V on a cluster": -1.13}, "agreement": "The slab's 3 methods with dispersion agree on the sign, and span 0.03 eV, or 2% of r²SCAN+rVV10's value. RPBE, without dispersion, has the same sign as r²SCAN+rVV10.", "zero_point_term_to_add_eV": {"r²SCAN+rVV10": 0.16}}, {"quantity": "reaction energy", "definition": "The energy of the products apart less that of the reactants apart. It's negative where the step releases energy. The surface after was relaxed from this path's end, and may not be in its lowest form.", "eV": {"r²SCAN+rVV10": -1.99, "CCSD(T) on a cluster": -1.94, "HSE06-D3(BJ)": -1.84, "rev-vdW-DF2": -1.91, "RPBE": -2.36, "ωB97M-V on a cluster": -1.91}, "agreement": "The slab's 3 methods with dispersion agree on the sign, and span 0.15 eV, or 8% of r²SCAN+rVV10's value. RPBE, without dispersion, has the same sign as r²SCAN+rVV10.", "zero_point_term_to_add_eV": {"r²SCAN+rVV10": 0.0}}, {"quantity": "reaction energy to the lowest product found", "definition": "The same equation's energy, to the lowest product of a separate search over sites and conformers, which a learned potential proposed and DFT relaxed. No path to that product was calculated. This case's series take this value. Its route or site: by a relay. In it Si72 is bonded to F114, O60, O70 and C110; F114 is bonded to Si72.", "eV": {"r²SCAN+rVV10": -2.34, "HSE06-D3(BJ)": -2.18, "rev-vdW-DF2": -2.22, "RPBE": -2.57}, "agreement": "The slab's 3 methods with dispersion agree on the sign, and span 0.16 eV, or 7% of r²SCAN+rVV10's value. RPBE, without dispersion, has the same sign as r²SCAN+rVV10."}, {"quantity": "reaction energy before anything leaves", "definition": "The energy of the path's end less that of the reactants apart.", "eV": {"r²SCAN+rVV10": -2.42, "CCSD(T) on a cluster": -2.35, "HSE06-D3(BJ)": -2.26, "rev-vdW-DF2": -2.3, "RPBE": -2.24, "ωB97M-V on a cluster": -2.33}, "agreement": "The slab's 3 methods with dispersion agree on the sign, and span 0.16 eV, or 7% of r²SCAN+rVV10's value. RPBE, without dispersion, has the same sign as r²SCAN+rVV10.", "zero_point_term_to_add_eV": {"r²SCAN+rVV10": 0.07}}, {"quantity": "desorption energy of what leaves", "definition": "The energy of the products apart less that of the path's end. It includes the surface's relaxation afterwards, and no barrier to it was searched for. In r²SCAN+rVV10 its surface after the step lies 0.35 eV above the lowest product found, so a better way to the gas may need up to that much less.", "eV": {"r²SCAN+rVV10": 0.43, "CCSD(T) on a cluster": 0.41, "HSE06-D3(BJ)": 0.42, "rev-vdW-DF2": 0.39, "RPBE": -0.12, "ωB97M-V on a cluster": 0.42}, "agreement": "The slab's 3 methods with dispersion agree on the sign, and span 0.04 eV, or 9% of r²SCAN+rVV10's value. RPBE, without dispersion, has the opposite sign to r²SCAN+rVV10.", "zero_point_term_to_add_eV": {"r²SCAN+rVV10": -0.07}}], "rate_constants": {"about": "log₁₀ of rates in s⁻¹ over one saddle at one site, by harmonic transition-state theory. Each takes its method's energies, and r²SCAN+rVV10's quantum vibrations of the atoms that the zero-point terms cover, with those under 50 cm⁻¹ raised to that. The spread is that of the methods with dispersion. It isn't the whole error, since tunnelling, other paths, anharmonic motion and the other atoms' entropy are left out. None is given where a barrier is too low for the theory, or from a molecule that the method binds by under 3kT. They haven't been checked against measurements, and aren't rates of growth or etching.", "tables": [{"of": "From the adsorbed complex over saddle 1. The molecule can desorb instead, so this doesn't rank gases by how readily they react.", "rates": [{"celsius": 25, "log10_per_second": {"r²SCAN+rVV10": -13.3, "CCSD(T) on a cluster": -17.4, "HSE06-D3(BJ)": -17.2, "rev-vdW-DF2": -13.3, "RPBE": -15.6, "ωB97M-V on a cluster": -16.0}, "spread_in_decades": 4.1}, {"celsius": 250, "log10_per_second": {"r²SCAN+rVV10": -2.8, "CCSD(T) on a cluster": -5.1, "HSE06-D3(BJ)": -4.9, "rev-vdW-DF2": -2.7, "RPBE": -4.0, "ωB97M-V on a cluster": -4.3}, "spread_in_decades": 2.4}, {"celsius": 600, "log10_per_second": {"r²SCAN+rVV10": 2.9, "CCSD(T) on a cluster": 1.5, "HSE06-D3(BJ)": 1.5, "rev-vdW-DF2": 2.9, "RPBE": 2.1, "ωB97M-V on a cluster": 1.9}, "spread_in_decades": 1.4}]}, {"of": "Backwards from the path's end over saddle 1. The molecule can desorb instead, so this doesn't rank gases by how readily they react.", "rates": [{"celsius": 25, "log10_per_second": {"r²SCAN+rVV10": -37.4, "CCSD(T) on a cluster": -42.7, "HSE06-D3(BJ)": -38.9, "rev-vdW-DF2": -35.8, "RPBE": null, "ωB97M-V on a cluster": -40.3}, "spread_in_decades": 6.9}, {"celsius": 250, "log10_per_second": {"r²SCAN+rVV10": -18.2, "CCSD(T) on a cluster": -21.2, "HSE06-D3(BJ)": -19.1, "rev-vdW-DF2": -17.3, "RPBE": null, "ωB97M-V on a cluster": -19.8}, "spread_in_decades": 3.9}, {"celsius": 600, "log10_per_second": {"r²SCAN+rVV10": -8.1, "CCSD(T) on a cluster": -9.9, "HSE06-D3(BJ)": -8.6, "rev-vdW-DF2": -7.5, "RPBE": null, "ωB97M-V on a cluster": -9.0}, "spread_in_decades": 2.4}]}]}, "notes": ["Where two minima follow each other on the path, the saddle between them wasn't located. They can differ in conformation or in bonding."], "states": {"about": "All of these are r²SCAN+rVV10's, unless a key names another method. An atom's number is its place in the cell, and a bonded neighbour is any atom within about 1.3 times the sum of the covalent radii, which at a saddle can be a mere contact. Energies count from the surface before the step, with any arriving gas far away. An imaginary wavenumber is from DFT's curvature along a direction that the optimiser's model gave, so its size is roughly a lower limit. Stiff vibrations are the harmonic ones above 1300 cm⁻¹, of the atoms around the reacting bonds alone. A slab's gap and edges are those of the whole thin slab at its k-points, surface states and underside included, so they aren't the material's own. Where a molecule has no bound empty level, its LUMO is a state of its box. The dipole is the whole cell's, and is positive where its positive end is on top. Bader's charges are from VASP's smooth valence density, in basins that critic2 found, and in tests lay up to 0.23 e from those of our DFT code (about 6% of Si's, and 10% of H's). ", "in_order": [{"state": "the surface before the step", "is": "a minimum", "lengths_Å": {"Si72–C98": 1.84}, "bonded_neighbours_Å": {"Si72": "O60 1.64, O70 1.65, C98 1.84, C110 1.85", "C98": "H101 1.08, H100 1.09, H99 1.09, Si72 1.84"}, "bader_charges_e": {"Si72": 3.02, "C98": -0.78}, "gap_eV": {"r²SCAN+rVV10": 6.14, "HSE06-D3(BJ)": 6.96}, "band_edges_from_the_vacuum_eV": {"r²SCAN+rVV10": {"highest_filled": -7.25, "lowest_empty": -1.11}, "HSE06-D3(BJ)": {"highest_filled": -7.94, "lowest_empty": -0.98}}, "dipole_e_Å": 0.11}, {"state": "the first arriving gas", "is": "a molecule of HF", "lengths_Å": {"F114–H115": 0.92}, "stiff_vibrations_per_cm": [4055], "bonded_neighbours_Å": {"F114": "H115 0.92", "H115": "F114 0.92"}, "bader_charges_e": {"F114": -0.77, "H115": 0.77}, "homo_lumo_gap_eV": {"r²SCAN+rVV10": 9.72, "HSE06-D3(BJ)": 10.73}}, {"state": "the second arriving gas", "is": "a molecule of NH₃", "lengths_Å": {"N116–H117": 1.01}, "stiff_vibrations_per_cm": [1663, 1665, 3449, 3570, 3574], "bonded_neighbours_Å": {"N116": "H118 1.01, H117 1.01, H119 1.01", "H117": "N116 1.01"}, "bader_charges_e": {"N116": -1.23, "H117": 0.41}, "homo_lumo_gap_eV": {"r²SCAN+rVV10": 6.21, "HSE06-D3(BJ)": 6.75}}, {"state": "the adsorbed complex", "is": "a minimum off the path, the lowest that was found with the gas whole, which may lie at another site", "energy_eV": -1.23, "lengths_Å": {"N116–H115": 1.54, "F114–H115": 0.99, "N116–H117": 1.02, "H117–O63": 2.14, "H119–O38": 2.15}, "bonded_neighbours_Å": {"O38": "Si34 1.64, Si45 1.65", "O63": "Si48 1.63, Si74 1.67", "F114": "H115 0.99", "H115": "F114 0.99", "N116": "H118 1.02, H117 1.02, H119 1.02", "H117": "N116 1.02", "H119": "N116 1.02"}, "bader_charges_e": {"O38": -1.62, "O63": -1.63, "F114": -0.83, "H115": 0.73, "N116": -1.28, "H117": 0.47, "H119": 0.46, "sum over the atoms from the gas": -0.02}, "gap_eV": {"r²SCAN+rVV10": 5.92, "HSE06-D3(BJ)": 6.86}, "dipole_e_Å": -0.32}, {"state": "the path's start", "is": "a minimum", "energy_eV": -0.04, "lengths_Å": {"Si72–F114": 2.95, "N116–H115": 1.56, "C98–H117": 3.34, "F114–H115": 1.0, "N116–H117": 1.01, "Si72–C98": 1.87}}, {"state": "saddle 1", "is": "a saddle", "energy_eV": 0.27, "lengths_Å": {"Si72–F114": 2.21, "N116–H115": 1.25, "C98–H117": 2.94, "F114–H115": 1.17, "N116–H117": 1.01, "Si72–C98": 1.91}, "angles_deg": {"H115–F114–Si72": 115, "C98–Si72–F114": 80, "F114–H115–N116": 176, "H117–N116–H115": 112, "N116–H117–C98": 89, "Si72–C98–H117": 119}, "bonded_neighbours_Å": {"Si72": "O70 1.67, O60 1.69, C110 1.89, C98 1.91, F114 2.21", "C98": "H99 1.09, H100 1.09, H101 1.09, Si72 1.91", "F114": "H115 1.17, Si72 2.21", "H115": "F114 1.17, N116 1.25", "N116": "H117 1.01, H118 1.02, H119 1.02, H115 1.25", "H117": "N116 1.01"}, "bader_charges_e": {"Si72": 3.01, "C98": -0.48, "F114": -0.81, "H115": 0.64, "N116": -1.28, "H117": 0.47}, "gap_eV": {"r²SCAN+rVV10": 4.83, "HSE06-D3(BJ)": 5.44}, "dipole_e_Å": 0.46}, {"state": "intermediate 1", "is": "a minimum", "energy_eV": -0.18, "lengths_Å": {"Si72–F114": 1.69, "N116–H115": 1.05, "C98–H117": 3.1, "F114–H115": 1.6, "N116–H117": 1.01, "Si72–C98": 1.97}}, {"state": "intermediate 2", "is": "a minimum", "energy_eV": -0.18, "lengths_Å": {"Si72–F114": 1.69, "N116–H115": 1.03, "C98–H117": 2.51, "F114–H115": 2.98, "N116–H117": 1.05, "Si72–C98": 1.97}}, {"state": "saddle 2", "is": "a saddle", "energy_eV": 0.15, "lengths_Å": {"Si72–F114": 1.63, "N116–H115": 1.02, "C98–H117": 1.57, "F114–H115": 2.3, "N116–H117": 1.17, "Si72–C98": 2.35}, "angles_deg": {"H115–F114–Si72": 130, "C98–Si72–F114": 93, "F114–H115–N116": 95, "H117–N116–H115": 111, "N116–H117–C98": 161, "Si72–C98–H117": 78}, "imaginary_wavenumber_per_cm": 444, "bonded_neighbours_Å": {"Si72": "F114 1.63, O70 1.66, O60 1.74, C110 1.87, C98 2.35", "C98": "H101 1.09, H100 1.10, H99 1.11, Si72 2.35", "F114": "Si72 1.63", "H115": "N116 1.02", "N116": "H119 1.01, H115 1.02, H118 1.03, H117 1.17", "H117": "N116 1.17"}, "bader_charges_e": {"Si72": 3.05, "C98": -0.41, "F114": -0.88, "H115": 0.5, "N116": -1.28, "H117": 0.5}, "gap_eV": {"r²SCAN+rVV10": 4.2, "HSE06-D3(BJ)": 4.73}, "dipole_e_Å": 0.4}, {"state": "the path's end", "is": "a minimum", "energy_eV": -2.42, "lengths_Å": {"Si72–F114": 1.6, "N116–H115": 1.02, "C98–H117": 1.09, "F114–H115": 2.49, "N116–H117": 2.78, "Si72–C98": 4.33}, "bonded_neighbours_Å": {"Si72": "F114 1.60, O70 1.62, O60 1.64, C110 1.83", "C98": "H101 1.09, H100 1.09, H99 1.09, H117 1.09", "F114": "Si72 1.60", "H115": "N116 1.02", "N116": "H119 1.01, H115 1.02, H118 1.02", "H117": "C98 1.09"}, "bader_charges_e": {"Si72": 3.13, "C98": 0.13, "F114": -0.86, "H115": 0.41, "N116": -1.23, "H117": 0.07}, "gap_eV": {"r²SCAN+rVV10": 5.19, "HSE06-D3(BJ)": 6.14}, "dipole_e_Å": 0.08}, {"state": "the surface after the step", "is": "a minimum", "lengths_Å": {"Si72–F114": 1.6}, "stiff_vibrations_per_cm": [1437, 1447, 3040, 3116, 3148], "bonded_neighbours_Å": {"Si72": "F114 1.60, O70 1.62, O60 1.64, C110 1.83", "F114": "Si72 1.60"}, "bader_charges_e": {"Si72": 3.13, "F114": -0.86}, "gap_eV": {"r²SCAN+rVV10": 6.4, "HSE06-D3(BJ)": 7.31}, "band_edges_from_the_vacuum_eV": {"r²SCAN+rVV10": {"highest_filled": -7.5, "lowest_empty": -1.1}, "HSE06-D3(BJ)": {"highest_filled": -8.29, "lowest_empty": -0.98}}, "dipole_e_Å": 0.14}, {"state": "the first leaving gas", "is": "a molecule of CH₄", "lengths_Å": {"C98–H117": 1.09}, "bonded_neighbours_Å": {"C98": "H117 1.09, H101 1.09, H99 1.09, H100 1.09", "H117": "C98 1.09"}, "bader_charges_e": {"C98": 0.0, "H117": 0.02}, "homo_lumo_gap_eV": {"r²SCAN+rVV10": 9.67, "HSE06-D3(BJ)": 10.15}}, {"state": "the second leaving gas", "is": "a molecule of NH₃", "lengths_Å": {"N116–H115": 1.01}, "stiff_vibrations_per_cm": [1661, 1662, 3443, 3564, 3565], "bonded_neighbours_Å": {"H115": "N116 1.01", "N116": "H119 1.01, H118 1.01, H115 1.01"}, "bader_charges_e": {"H115": 0.39, "N116": -1.2}, "homo_lumo_gap_eV": {"r²SCAN+rVV10": 6.21, "HSE06-D3(BJ)": 6.76}}]}, "structures": {"about": "Positions in Å of the reacting groups and the atoms that hold them, with the vacuum along +z. The minima and saddles are r²SCAN+rVV10's. The slab is periodic in its plane, so two bonded atoms may be printed a cell apart.", "the path's start": "O60 8.10 6.23 13.25; O70 9.82 5.85 15.16; Si72 8.23 6.24 14.90; C98 7.95 7.56 16.20; H99 8.54 8.46 16.15; H100 6.90 7.81 16.32; H101 8.25 7.00 17.10; C110 6.73 5.25 15.34; F114 9.77 8.64 14.14; H115 10.04 9.07 15.00; N116 10.48 9.66 16.37; H117 9.80 10.28 16.81; H118 10.68 8.89 17.00; H119 11.34 10.19 16.26", "saddle 1": "O60 8.17 6.22 13.25; O70 9.86 5.69 15.15; Si72 8.33 6.32 14.93; C98 8.18 7.29 16.57; H99 9.14 7.64 16.93; H100 7.47 8.12 16.57; H101 7.82 6.56 17.29; C110 6.68 5.44 15.19; F114 9.34 8.19 14.35; H115 9.75 8.84 15.24; N116 10.25 9.54 16.15; H117 9.55 9.88 16.80; H118 10.95 8.97 16.62; H119 10.70 10.33 15.69", "saddle 2": "O60 8.17 6.07 13.18; O70 9.84 5.89 15.08; Si72 8.37 6.61 14.82; C98 8.52 7.07 17.12; H99 9.37 7.17 17.81; H100 7.66 7.58 17.58; H101 8.30 6.00 17.19; C110 6.60 6.14 15.25; F114 8.68 8.15 14.41; H115 9.67 9.83 15.63; N116 9.99 9.21 16.38; H117 9.27 8.30 16.49; H118 10.88 8.79 16.09; H119 10.09 9.71 17.25", "the path's end": "O60 8.12 6.12 13.20; O70 9.93 6.00 15.20; Si72 8.60 6.73 14.65; C98 9.67 5.35 18.61; H99 10.44 5.29 19.38; H100 8.70 5.16 19.06; H101 9.87 4.59 17.85; C110 7.26 6.73 15.90; F114 9.07 8.24 14.35; H115 9.37 9.52 16.47; N116 9.83 8.94 17.17; H117 9.68 6.34 18.15; H118 10.74 8.70 16.78; H119 9.99 9.52 17.98"}, "notes_on_the_results": {"doubts": ["The path's start lies 1.19 eV above the adsorbed complex. No path up to it was converged, so a higher saddle may lie there."]}, "run_times": ["search for the step's paths with the learned potential PET-MAD and D3(BJ) (119 atoms): 4,862 s on 16 vCPUs (AMD EPYC).", "starts for a second search with the learned potential PET-MAD and D3(BJ) (119 atoms): 570 s on 8 vCPUs (AMD EPYC).", "searches for saddles and their ends with a learned potential, and not DFT (119 atoms): 61 s on one shared H100.", "single points on a second search's paths with the learned potential PET-MAD and D3(BJ) (119 atoms): 165 s on 4 vCPUs (AMD EPYC).", "search for the lowest product with the learned potential PET-MAD and D3(BJ), 2 runs (115 to 119 atoms): 404 to 470 s each on 16 vCPUs (AMD EPYC).", "first guesses at the step's saddles with the learned potential PET-MAD and D3(BJ) (115 atoms): 445 s on 16 vCPUs (AMD EPYC).", "relaxations with a learned potential, and not DFT (110 atoms): 26 s on one shared H100.", "checks of the proposed structures with the learned potential PET-MAD and D3(BJ) (115 atoms): 46 s on 8 vCPUs (AMD EPYC).", "search for adsorbed complexes with the learned potential PET-MAD and D3(BJ), 2 runs (119 atoms): 791 to 839 s each on 16 vCPUs (AMD EPYC).", "single points of a molecule or a capped cluster in HSE06-D3(BJ), ωB97M-V, r²SCAN+rVV10, in a triple-zeta basis, in PySCF, 10 runs (2 to 19 atoms): 8 to 194 s each on 8 vCPUs (AMD EPYC, Intel Xeon).", "CCSD(T) of a molecule or a capped cluster in a triple-zeta basis, with MP2 in a quadruple-zeta one, in PySCF, 6 runs (2 to 13 atoms): 7 to 71 s each on 8 vCPUs (AMD EPYC).", "CCSD(T) of a molecule or a capped cluster in a triple-zeta basis, with MP2 in a quadruple-zeta one, in PySCF, 4 runs (19 atoms): 279 to 342 s each on 16 vCPUs (AMD EPYC)."]}